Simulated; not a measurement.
{"formula": "NbNi6Cu", "space_group": "P-6m2", "property": "Bader charges", "method": {"name": "r²SCAN, with Bader's analysis of the density", "program": "our DFT code", "known_error": "In our tests on over 100 crystals, our DFT code's and VASP's mean charges of an element differed by 0.01 e in the median, and by about 0.3 e at most, in perchlorates, where our DFT code's match a calculation with all the electrons."}, "notes": ["A Bader charge is not an oxidation state: in a salt it's usually smaller, and in an alloy it also counts how the atoms share the space.", "Our own script averages the atoms' charges, and gives any maximum of the density on a bond between two like atoms of a non-metal or metalloid to those atoms.", "Electrons between the atoms, as in an electride, count as an atom's unless the density has a maximum there."], "structure": {"cell": {"a": 5.084, "c": 4.066}, "sites": [["Nb", "1a", 0, 0, 0], ["Ni", "3j", 0.4998, 0.5002, 0], ["Ni", "3k", 0.8272, 0.1728, 0.5], ["Cu", "1d", "1/3", "2/3", 0.5]], "relaxed_in": "r²SCAN", "starting_structure": "a calculated one from the Alexandria database"}, "values": {"mean_charges_e": {"Nb": 1.22, "Ni": -0.22, "Cu": 0.12}, "mean_basin_volumes_Å3": {"Nb": 12.2, "Ni": 11.4, "Cu": 10.7}}, "ground_state": {"method": "r²SCAN", "program": "our DFT code", "energy_above_hull_meV_per_atom": 77, "magnetic_order": "none"}, "run_times": {"this_property": ["Our DFT code, r²SCAN single point with Bader charges (8 atoms, 1,200 k-points): 1.9 min on 4 vCPUs (Intel Xeon)."]}}